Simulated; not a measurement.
{"title": "CH₃F breaking the last Si–O back bond of (*O)SiF₃, on α-cristobalite SiO₂(101) with 4.9 F per nm² (after 2 HF)", "sort": "cleavage of the last back bond", "process": "chemical etching, by neutral molecules or atoms in a vacuum, with no ions, light or solvent", "equation": "(*O)SiF₃ + CH₃F(g) → *OCH₃ + SiF₄(g)", "notation": "A star marks an atom that is bound to the rest of the solid, a dot a dangling bond, and (g) one molecule or atom in the gas.", "surface": "α-cristobalite SiO₂(101) with 4.9 F per nm². The surface had already been through (*O)₃SiF + HF(g) → (*O)₂SiF₂ + *OH. Then came (*O)₂SiF₂ + HF(g) → (*O)SiF₃ + *OH. Each earlier step gave the lowest such product that a search found, whatever its barrier.", "molecules": ["CH₃F, fluoromethane"], "series": [{"series": "A molecule breaks one of a surface atom's bonds (the proton's relay: none; the surface: α-cristobalite SiO₂(101) with 4.9 F per nm²; the site: 1; the bond: to *O (a back bond); the atom's end groups: F₃; the atom's bonds to the solid: 1; the earlier steps: 2 × HF)", "what_changes": "the etchant", "here": "CH₃F"}, {"series": "A molecule breaks one of a surface atom's bonds (the etchant: CH₃F; the proton's relay: none; the atom's end groups: F₃; the atom's bonds to the solid: 1; the earlier steps: 2 × HF; the kind of bond: one to the solid)", "what_changes": "the surface and its site", "here": "α-cristobalite SiO₂(101) with 4.9 F per nm²; site 1; (*O)SiF₃; bond to *O (a back bond)"}, {"series": "A molecule breaks one of a surface atom's bonds (the etchant: CH₃F; the proton's relay: none; the surface: α-cristobalite SiO₂(101) with 4.9 F per nm²; the site: 1; the atom's end groups at first: F; the kind of bond: one to the solid; the earlier steps' gas: HF)", "what_changes": "the number of earlier steps on that atom", "here": "2, (*O)SiF₃, bond to *O (a back bond)"}], "method": {"slab": "The slab was cut from the bulk crystal, with two sheets of tetrahedra. Its lowest layers are held at the bulk's places, and their cut bonds are capped with H. Its top was annealed with the learned potential PET-MAD-S 1.6, and r²SCAN+rVV10 then chose among several forms. For this record DFT relaxed all but the 40 held atoms of the slab's 108 (Si₃₂H₁₀O₅₆F₁₀), in a periodic cell of 12.86 by 12.86 Å at 99° (1.63 nm²) that is 25 Å high.", "dft": "Plane-wave PAW DFT, with a cutoff of 570 eV (around which the plane waves fade out), the Γ point alone, Gaussian smearing of 0.01 eV and a dipole correction. Each gas is one molecule in a box, at the same cutoff. Structures were converged on r²SCAN+rVV10's own forces, to 0.03 eV/Å unless a doubt says otherwise, by our optimiser, in which a learned potential only chooses the next point. Each energy is then a single point with a search for lower electronic states, magnetic ones included. The values in HSE06-D3(BJ), rev-vdW-DF2, RPBE and ωB97M-V are such single points on r²SCAN+rVV10's structures, and not those methods' own minima or saddles. RPBE has no dispersion term, so can put a state that dispersion binds, as it does a large adsorbed molecule, far too high.", "search": "Paths were searched with the potential PET-MAD (PET-MAD-S 1.6, learned from r²SCAN without spin), with D3(BJ) added. From 1 choice of reacting atoms it relaxed 112 poses with the bonds half made, tried to climb from 22 of them to saddles, and drove the bonds from 26 other starts, and found 5 paths, repeats included. 3 of the lowest paths were then tried in DFT. The record gives one that runs downhill from the gas if there is one, and otherwise the lowest, preferring those without side reactions. Each saddle has a negative curvature in DFT, and was followed down on both sides. A lower path, or another reaction altogether, may exist. Any barrier between the gas and the path's start wasn't searched for in DFT. Beside those counts, a second search from 40 new starts, with another learned potential, offered DFT no further path. The lowest product was also sought by a second search, from new starts.", "clusters": "A value “on a cluster” is the slab's in ωB97M-V, plus the named method's less ωB97M-V's on CH6F4OSi2, which is cut from each structure around the reacting atoms, with H on its 3 cut bonds. A gas is its own cluster. Those runs are the DFT code's, all-electron and scalar-relativistic, with the functionals in x2c-TZVPPall with added diffuse functions, and with no counterpoise correction. CCSD(T) is on restricted Hartree–Fock orbitals, with a frozen core and frozen natural orbitals, in x2c-TZVPPall, and MP2 adds the step to x2c-QZVPPall with diffuse functions, without extrapolating. Whatever the cluster leaves out, such as most of a molecule's binding by dispersion, stays the hybrid's. As a test of the cut, the change from r²SCAN+rVV10 to ωB97M-V in the barrier differs by 0.11 eV between cluster and slab, or 4% of that value.", "zero_point_terms": "They are harmonic, from the vibrations of 11 atoms at and around the reacting bonds, with all the others held.", "warnings": "The optimiser's points go through the program's interface for dynamics, which can warn of a trajectory's energy whenever the search jumps to an unrelated structure. A real change of electronic state at a given structure shows against its single point, and is then listed as a doubt."}, "known_errors": ["Where 17 saddles from the same search were set against experiments, mostly for small molecules on silicon and metals, r²SCAN+rVV10's energy from the gas was off by 0.38 eV on average (70% of their mean size), and too low in 16. Against seven measured activation energies of eliminations from silanes, halodisilanes and germanes in the gas, r²SCAN+rVV10 with zero-point terms was off by 0.18 eV on average (8%), and missed our mark on the changes between like reactions (0.28 eV off, or about 100% of their mean size). On those molecules ωB97M-V (7%) and CCSD(T) (5%) met our marks. The highest step of one atom's removal didn't predict the measured activation energies of eight whole etches of Si and SiO₂, and missed our mark. Three of those, all by halogens or their atoms, had a stage for which no path to a stable product was found, and the other five were off by 0.8 eV on average (about 80%).", "In a random 44 steps with a whole barrier, a harder search from another seed moved that by a mean 0.04 eV (3%), and lowered no highest saddle by over 0.05 eV, but in two it found only a barrier 0.3 or 0.5 eV (5 or 48%) higher. Of eight with a partial or stray path, it lowered one by 1.05 eV (75% of those barriers' mean). Of 11 with no barrier, it gave a saddle in one. ", "Energies are electronic ones, extrapolated to no smearing, with no zero-point, thermal or entropy terms and no spin–orbit coupling. They hold for this slab and coverage, and the slab's size wasn't varied for this case.", "A surface that earlier steps prepared may not be in its lowest form. "], "reacting_bonds": {"mechanism_searched": "The reacting Si atom gains F, and the O atom from which it parts gains CH₃.", "site_and_mechanism": "directly", "bonds_to_form": ["Si81–F113", "O85–C109"], "bonds_to_break": ["F113–C109", "Si81–O85"]}, "outcome": "One saddle was found on the path.", "values": [{"quantity": "barrier", "definition": "The energy of the saddle less that of the adsorbed complex. The path itself starts 0.24 eV above the latter, and no barrier between those two was calculated.", "eV": {"r²SCAN+rVV10": 2.81, "CCSD(T) on a cluster": 3.04, "HSE06-D3(BJ)": 3.08, "rev-vdW-DF2": 2.79, "RPBE": 3.21, "ωB97M-V": 2.92}, "agreement": "The slab's 4 methods with dispersion span 0.29 eV, or 10% of r²SCAN+rVV10's value.", "zero_point_term_to_add_eV": {"r²SCAN+rVV10": -0.07}}, {"quantity": "saddle's energy from the gas", "definition": "The energy of the saddle less that of the reactants apart. It's negative where the saddle lies below the gas's level.", "eV": {"r²SCAN+rVV10": 2.36, "CCSD(T) on a cluster": 2.63, "HSE06-D3(BJ)": 2.72, "rev-vdW-DF2": 2.42, "RPBE": 3.31, "ωB97M-V": 2.5}, "agreement": "The slab's 4 methods with dispersion agree on the sign, and span 0.36 eV, or 15% of r²SCAN+rVV10's value. RPBE, without dispersion, has the same sign as r²SCAN+rVV10.", "zero_point_term_to_add_eV": {"r²SCAN+rVV10": -0.02}}, {"quantity": "reverse barrier", "definition": "The energy of the saddle less that of the path's end.", "eV": {"r²SCAN+rVV10": 2.84, "CCSD(T) on a cluster": 3.09, "HSE06-D3(BJ)": 3.14, "rev-vdW-DF2": 2.89, "RPBE": 3.57, "ωB97M-V": 2.93}, "agreement": "The slab's 4 methods with dispersion span 0.30 eV, or 11% of r²SCAN+rVV10's value.", "zero_point_term_to_add_eV": {"r²SCAN+rVV10": -0.07}}, {"quantity": "largest rise", "definition": "Each method's own largest rise from one state to a later one, between the reactants and the products, among the states that it calculated. In r²SCAN+rVV10 it's from the adsorbed complex to the saddle.", "eV": {"r²SCAN+rVV10": 2.81, "CCSD(T) on a cluster": 3.04, "HSE06-D3(BJ)": 3.08, "rev-vdW-DF2": 2.79, "RPBE": 3.31, "ωB97M-V": 2.92}, "agreement": "The slab's 4 methods with dispersion span 0.29 eV, or 10% of r²SCAN+rVV10's value.", "zero_point_term_to_add_eV": {"r²SCAN+rVV10": -0.07}}, {"quantity": "adsorption energy", "definition": "The energy of the adsorbed complex less that of the reactants apart. It's negative where the gas binds, before it reacts. Only places near the reacting sites were searched.", "eV": {"r²SCAN+rVV10": -0.45, "CCSD(T) on a cluster": -0.41, "HSE06-D3(BJ)": -0.36, "rev-vdW-DF2": -0.37, "RPBE": 0.1, "ωB97M-V": -0.43}, "agreement": "The slab's 4 methods with dispersion agree on the sign, and span 0.09 eV, or 20% of r²SCAN+rVV10's value. RPBE, without dispersion, has the opposite sign to r²SCAN+rVV10.", "zero_point_term_to_add_eV": {"r²SCAN+rVV10": 0.05}}, {"quantity": "reaction energy", "definition": "The energy of the products apart less that of the reactants apart. It's negative where the step releases energy. The surface after was relaxed from this path's end, and may not be in its lowest form.", "eV": {"r²SCAN+rVV10": -0.25, "CCSD(T) on a cluster": -0.28, "HSE06-D3(BJ)": -0.24, "rev-vdW-DF2": -0.34, "RPBE": -0.5, "ωB97M-V": -0.24}, "agreement": "The slab's 4 methods with dispersion agree on the sign, and span 0.10 eV, or 40% of r²SCAN+rVV10's value. RPBE, without dispersion, has the same sign as r²SCAN+rVV10.", "zero_point_term_to_add_eV": {"r²SCAN+rVV10": 0.03}}, {"quantity": "reaction energy before anything leaves", "definition": "The energy of the path's end less that of the reactants apart.", "eV": {"r²SCAN+rVV10": -0.48, "CCSD(T) on a cluster": -0.47, "HSE06-D3(BJ)": -0.42, "rev-vdW-DF2": -0.46, "RPBE": -0.27, "ωB97M-V": -0.43}, "agreement": "The slab's 4 methods with dispersion agree on the sign, and span 0.06 eV, or 12% of r²SCAN+rVV10's value. RPBE, without dispersion, has the same sign as r²SCAN+rVV10.", "zero_point_term_to_add_eV": {"r²SCAN+rVV10": 0.05}}, {"quantity": "desorption energy of what leaves", "definition": "The energy of the products apart less that of the path's end. It includes the surface's relaxation afterwards, and no barrier to it was searched for.", "eV": {"r²SCAN+rVV10": 0.23, "CCSD(T) on a cluster": 0.19, "HSE06-D3(BJ)": 0.18, "rev-vdW-DF2": 0.12, "RPBE": -0.23, "ωB97M-V": 0.2}, "agreement": "The slab's 4 methods with dispersion agree on the sign, and span 0.11 eV, or 48% of r²SCAN+rVV10's value. RPBE, without dispersion, has the opposite sign to r²SCAN+rVV10.", "zero_point_term_to_add_eV": {"r²SCAN+rVV10": -0.02}}], "rate_constants": {"about": "log₁₀ of rates in s⁻¹ over one saddle at one site, by harmonic transition-state theory. Each takes its method's energies, and r²SCAN+rVV10's quantum vibrations of the atoms that the zero-point terms cover, with those under 50 cm⁻¹ raised to that. The spread is that of the methods with dispersion. It isn't the whole error, since tunnelling, other paths, anharmonic motion and the other atoms' entropy are left out. None is given where a barrier is too low for the theory, or from a molecule that the method binds by under 3kT. They haven't been checked against measurements, and aren't rates of growth or etching.", "tables": [{"of": "From the gas over the saddle. It's for a free site and an ideal gas at 1 Torr, and holds while adsorbed molecules mostly desorb again. None is given where they would mostly fill the site.", "rates": [{"celsius": 25, "log10_per_second": {"r²SCAN+rVV10": -38.7, "CCSD(T) on a cluster": -43.3, "HSE06-D3(BJ)": -44.9, "rev-vdW-DF2": -39.8, "RPBE": -54.8, "ωB97M-V": -41.1}, "spread_in_decades": 6.2}, {"celsius": 250, "log10_per_second": {"r²SCAN+rVV10": -21.6, "CCSD(T) on a cluster": -24.2, "HSE06-D3(BJ)": -25.1, "rev-vdW-DF2": -22.2, "RPBE": -30.7, "ωB97M-V": -22.9}, "spread_in_decades": 3.5}, {"celsius": 600, "log10_per_second": {"r²SCAN+rVV10": -12.2, "CCSD(T) on a cluster": -13.8, "HSE06-D3(BJ)": -14.3, "rev-vdW-DF2": -12.6, "RPBE": -17.7, "ωB97M-V": -13.0}, "spread_in_decades": 2.1}]}, {"of": "From the adsorbed complex over the saddle. The molecule can desorb instead, so this doesn't rank gases by how readily they react.", "rates": [{"celsius": 25, "log10_per_second": {"r²SCAN+rVV10": -35.0, "CCSD(T) on a cluster": -38.9, "HSE06-D3(BJ)": -39.6, "rev-vdW-DF2": -34.6, "RPBE": null, "ωB97M-V": -36.9}, "spread_in_decades": 5.0}, {"celsius": 250, "log10_per_second": {"r²SCAN+rVV10": -15.1, "CCSD(T) on a cluster": -17.3, "HSE06-D3(BJ)": -17.7, "rev-vdW-DF2": -14.9, "RPBE": null, "ωB97M-V": -16.2}, "spread_in_decades": 2.8}, {"celsius": 600, "log10_per_second": {"r²SCAN+rVV10": -4.5, "CCSD(T) on a cluster": -5.8, "HSE06-D3(BJ)": -6.0, "rev-vdW-DF2": -4.3, "RPBE": null, "ωB97M-V": -5.1}, "spread_in_decades": 1.7}]}, {"of": "Backwards from the path's end over the saddle. The molecule can desorb instead, so this doesn't rank gases by how readily they react.", "rates": [{"celsius": 25, "log10_per_second": {"r²SCAN+rVV10": -35.6, "CCSD(T) on a cluster": -39.9, "HSE06-D3(BJ)": -40.7, "rev-vdW-DF2": -36.4, "RPBE": null, "ωB97M-V": -37.1}, "spread_in_decades": 5.1}, {"celsius": 250, "log10_per_second": {"r²SCAN+rVV10": -15.5, "CCSD(T) on a cluster": -17.9, "HSE06-D3(BJ)": -18.4, "rev-vdW-DF2": null, "RPBE": null, "ωB97M-V": -16.4}}]}]}, "notes": ["A separate search over sites and conformers found no product of this equation alone that lies more than 0.05 eV below this path's."], "states": {"about": "All of these are r²SCAN+rVV10's, unless a key names another method. An atom's number is its place in the cell, and a bonded neighbour is any atom within about 1.3 times the sum of the covalent radii, which at a saddle can be a mere contact. Energies count from the surface before the step, with any arriving gas far away. An imaginary wavenumber is from DFT's curvature along a direction that the optimiser's model gave, so its size is a lower limit. Stiff vibrations are the harmonic ones above 1300 cm⁻¹, of the atoms around the reacting bonds alone. A slab's gap and edges are those of the whole thin slab at its k-points, surface states and underside included, so they aren't the material's own. Where a molecule has no bound empty level, its LUMO is a state of its box. The dipole is the whole cell's, and is positive where its positive end is on top.", "in_order": [{"state": "the surface before the step", "is": "a minimum", "lengths_Å": {"Si81–O85": 1.6}, "bonded_neighbours_Å": {"Si81": "F107 1.56, F101 1.57, F105 1.57, O85 1.60", "O85": "Si81 1.60, Si61 1.62"}, "bader_charges_e": {"Si81": 3.39, "O85": -1.67}, "gap_eV": {"r²SCAN+rVV10": 6.91, "HSE06-D3(BJ)": 8.1}, "band_edges_from_the_vacuum_eV": {"r²SCAN+rVV10": {"highest_filled": -9.17, "lowest_empty": -2.25}, "HSE06-D3(BJ)": {"highest_filled": -10.11, "lowest_empty": -2.0}}, "dipole_e_Å": -0.96, "angles_deg": {"Si81–O85–Si61": 142}}, {"state": "the arriving gas", "is": "a molecule of CH₃F", "lengths_Å": {"F113–C109": 1.39}, "stiff_vibrations_per_cm": [1481, 1491, 1491, 3025, 3110, 3112], "bonded_neighbours_Å": {"C109": "H111 1.09, H112 1.09, H110 1.09, F113 1.39", "F113": "C109 1.39"}, "bader_charges_e": {"C109": 0.62, "F113": -0.67}, "homo_lumo_gap_eV": {"r²SCAN+rVV10": 8.36, "HSE06-D3(BJ)": 9.09}}, {"state": "the adsorbed complex", "is": "a minimum off the path, the lowest that was found with the gas whole, which may lie at another site", "energy_eV": -0.45, "lengths_Å": {"F113–C109": 1.42, "F113–H108": 1.78, "F113–Si81": 3.03}, "stiff_vibrations_per_cm": [1478, 1483, 1491, 3057, 3162, 3165], "bonded_neighbours_Å": {"Si81": "F105 1.56, F107 1.57, F101 1.57, O85 1.60", "H108": "O78 0.97", "C109": "H110 1.09, H112 1.09, H111 1.09, F113 1.42", "F113": "C109 1.42"}, "bader_charges_e": {"Si81": 3.39, "H108": 0.66, "C109": 0.54, "F113": -0.69, "sum over the atoms from the gas": 0.01}, "gap_eV": {"r²SCAN+rVV10": 6.77, "HSE06-D3(BJ)": 7.96}, "dipole_e_Å": -0.56}, {"state": "the path's start", "is": "a minimum", "energy_eV": -0.21, "lengths_Å": {"Si81–F113": 2.88, "O85–C109": 3.78, "F113–C109": 1.4, "Si81–O85": 1.61}}, {"state": "the saddle", "is": "a saddle", "energy_eV": 2.36, "lengths_Å": {"Si81–F113": 1.65, "O85–C109": 2.36, "F113–C109": 2.13, "Si81–O85": 1.82}, "angles_deg": {"C109–F113–Si81": 105, "O85–Si81–F113": 85, "F113–C109–O85": 62, "Si81–O85–C109": 91}, "imaginary_wavenumber_per_cm": 398, "stiff_vibrations_per_cm": [1405, 1424, 3119, 3299, 3347], "bonded_neighbours_Å": {"Si81": "F101 1.60, F107 1.61, F105 1.62, F113 1.65, O85 1.82", "O85": "Si61 1.62, Si81 1.82", "C109": "H111 1.07, H112 1.08, H110 1.08", "F113": "Si81 1.65"}, "bader_charges_e": {"Si81": 3.4, "O85": -1.54, "C109": 0.14, "F113": -0.79}, "gap_eV": {"r²SCAN+rVV10": 2.95, "HSE06-D3(BJ)": 4.21}, "dipole_e_Å": -0.91}, {"state": "the path's end", "is": "a minimum", "energy_eV": -0.48, "lengths_Å": {"Si81–F113": 1.56, "O85–C109": 1.45, "F113–C109": 3.42, "Si81–O85": 4.46}, "stiff_vibrations_per_cm": [1482, 1494, 1504, 3034, 3116, 3142], "bonded_neighbours_Å": {"Si81": "F107 1.55, F105 1.56, F113 1.56, F101 1.57", "O85": "C109 1.45, Si61 1.64", "C109": "H110 1.09, H111 1.09, H112 1.09, O85 1.45", "F113": "Si81 1.56"}, "bader_charges_e": {"Si81": 3.4, "O85": -1.41, "C109": 0.49, "F113": -0.85}, "gap_eV": {"r²SCAN+rVV10": 6.82, "HSE06-D3(BJ)": 8.01}, "dipole_e_Å": -0.7}, {"state": "the surface after the step", "is": "a minimum", "lengths_Å": {"O85–C109": 1.45}, "stiff_vibrations_per_cm": [1481, 1495, 1499, 3033, 3117, 3146], "bonded_neighbours_Å": {"O85": "C109 1.45, Si61 1.64", "C109": "H110 1.09, H112 1.09, H111 1.09, O85 1.45"}, "bader_charges_e": {"O85": -1.42, "C109": 0.49}, "gap_eV": {"r²SCAN+rVV10": 6.82, "HSE06-D3(BJ)": 8.01}, "band_edges_from_the_vacuum_eV": {"r²SCAN+rVV10": {"highest_filled": -8.77, "lowest_empty": -1.94}, "HSE06-D3(BJ)": {"highest_filled": -9.69, "lowest_empty": -1.69}}, "dipole_e_Å": -0.7}, {"state": "the leaving gas", "is": "a molecule of SiF₄", "lengths_Å": {"Si81–F113": 1.56}, "bonded_neighbours_Å": {"Si81": "F107 1.56, F113 1.56, F105 1.56, F101 1.56", "F113": "Si81 1.56"}, "bader_charges_e": {"Si81": 3.4, "F113": -0.85}, "homo_lumo_gap_eV": {"r²SCAN+rVV10": 10.51, "HSE06-D3(BJ)": 11.53}}]}, "structures": {"about": "Positions in Å of the reacting groups and the atoms that hold them, with the vacuum along +z. The minima and saddles are r²SCAN+rVV10's. The slab is periodic in its plane, so two bonded atoms may be printed a cell apart.", "the path's start": "Si61 7.59 13.94 11.76; Si81 7.20 12.40 14.31; O85 6.81 13.10 12.91; F101 8.66 11.83 14.23; F105 6.24 11.19 14.57; F107 7.21 13.42 15.49; C109 4.36 14.51 15.43; H110 3.36 14.64 15.84; H111 4.45 15.03 14.48; H112 5.12 14.86 16.13; F113 4.56 13.15 15.19", "the saddle": "Si61 7.59 13.95 11.81; Si81 7.31 12.32 14.54; O85 6.83 13.21 13.03; F101 8.72 11.96 13.87; F105 5.97 11.44 14.36; F107 7.69 11.62 15.94; C109 5.39 14.61 14.28; H110 4.86 13.91 14.91; H111 5.13 14.60 13.24; H112 5.87 15.47 14.73; F113 7.07 13.77 15.29", "the path's end": "Si61 7.46 14.03 11.81; Si81 7.57 10.59 16.11; O85 6.37 13.30 12.79; F101 8.69 11.19 15.20; F105 6.37 10.13 15.23; F107 8.13 9.41 16.96; C109 6.40 13.50 14.22; H110 5.72 12.77 14.67; H111 6.05 14.51 14.47; H112 7.41 13.36 14.60; F113 7.07 11.72 17.07"}, "run_times": ["search for the lowest product with the learned potential PET-MAD and D3(BJ), 3 runs (106 to 113 atoms): 204 to 467 s each on 16 vCPUs (AMD EPYC, Intel Xeon).", "r²SCAN+rVV10 relaxation, with the learned potential PET-MAD choosing the steps, 17 runs (104 to 113 atoms): 32 to 109 s each on 16 vCPUs (AMD EPYC).", "r²SCAN+rVV10 single point, with a search for lower electronic states, 20 runs (104 to 113 atoms): 35 to 75 s each on 16 vCPUs (AMD EPYC).", "r²SCAN+rVV10 relaxation of a molecule in the DFT code, with the learned potential PET-MAD choosing the steps, 4 runs (2 to 5 atoms): 11 to 25 s each on 8 vCPUs (AMD EPYC).", "r²SCAN+rVV10 single point of a molecule in the DFT code, with a search for lower electronic states, 4 runs (2 to 5 atoms): 17 to 22 s each on 8 vCPUs (AMD EPYC).", "relaxations with the learned potential PET-MAD and D3(BJ) (108 atoms): 297 s on 8 vCPUs (Intel Xeon).", "search for the step's paths with the learned potential PET-MAD and D3(BJ) (113 atoms): 8,720 s on 16 vCPUs (AMD EPYC).", "starts for a second search with the learned potential PET-MAD and D3(BJ) (113 atoms): 336 s on 8 vCPUs (AMD EPYC).", "searches for saddles and their ends with a learned potential, and not DFT (113 atoms): 73 s on one shared H100.", "r²SCAN+rVV10 search for saddles and their ends in the DFT code, with the learned potential PET-MAD choosing the steps (113 atoms): 589 s on 16 vCPUs (AMD EPYC).", "first guesses at the step's saddles with the learned potential PET-MAD and D3(BJ) (113 atoms): 354 s on 16 vCPUs (Intel Xeon).", "relaxations with a learned potential, and not DFT (108 atoms): 48 s on one shared H100.", "checks of the proposed structures with the learned potential PET-MAD and D3(BJ) (113 atoms): 42 s on 8 vCPUs (AMD EPYC).", "rev-vdW-DF2 single point of a molecule in the DFT code, with a search for lower electronic states, 2 runs (5 atoms): 15 to 17 s each on 8 vCPUs (AMD EPYC).", "RPBE single point of a molecule in the DFT code, with a search for lower electronic states, 2 runs (5 atoms): 9 to 10 s each on 8 vCPUs (AMD EPYC).", "HSE06-D3(BJ) single point of a molecule in the DFT code, with a search for lower electronic states, 2 runs (5 atoms): 16 s each on 8 vCPUs (AMD EPYC).", "ωB97M-V single point of a molecule in the DFT code, with a search for lower electronic states, 2 runs (5 atoms): 39 to 40 s each on 8 vCPUs (AMD EPYC).", "rev-vdW-DF2 single point, with a search for lower electronic states (108 atoms): 46 s on 16 vCPUs (AMD EPYC).", "RPBE single point, with a search for lower electronic states (108 atoms): 21 s on 16 vCPUs (AMD EPYC).", "HSE06-D3(BJ) single point, with a search for lower electronic states (108 atoms): 14 s on one H200.", "ωB97M-V single point, with a search for lower electronic states (108 atoms): 26 s on one H200.", "rev-vdW-DF2 single points on 4 structures in the DFT code, with a search for lower electronic states (113 atoms): 138 s on 16 vCPUs (AMD EPYC).", "RPBE single points on 4 structures in the DFT code, with a search for lower electronic states (113 atoms): 87 s on 16 vCPUs (AMD EPYC).", "HSE06-D3(BJ) single points on 4 structures in the DFT code, with a search for lower electronic states (113 atoms): 61 s on one H100.", "ωB97M-V single points on 4 structures in the DFT code, with a search for lower electronic states (113 atoms): 99 s on one H200.", "r²SCAN+rVV10 force constants by finite differences in the DFT code, 5 runs (108 to 113 atoms): 274 to 572 s each on 16 vCPUs (AMD EPYC).", "r²SCAN+rVV10 force constants by finite differences in the DFT code, 2 runs (5 atoms): 70 to 86 s each on 8 vCPUs (AMD EPYC).", "single points of a molecule or a capped cluster in HSE06-D3(BJ), ωB97M-V, r²SCAN+rVV10, in a triple-zeta basis, in the DFT code, 7 runs (5 to 14 atoms): 3 to 10 s each on 8 vCPUs (AMD EPYC).", "CCSD(T) of a molecule or a capped cluster in a triple-zeta basis, with MP2 in a quadruple-zeta one, in the DFT code, 4 runs (9 to 14 atoms): 22 to 32 s each on 16 vCPUs (AMD EPYC).", "CCSD(T) of a molecule or a capped cluster in a triple-zeta basis, with MP2 in a quadruple-zeta one, in the DFT code, 3 runs (5 to 9 atoms): 6 to 11 s each on 8 vCPUs (AMD EPYC)."]}